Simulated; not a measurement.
{"formula": "SmTaO4", "space_group": "P2/c", "property": "Bader charges", "method": {"name": "r²SCAN, with Bader's analysis of the density", "program": "our DFT code", "known_error": "In our tests on ten compounds of lanthanides with 4f in the core, our DFT code's charge on the lanthanide was 0.03 to 0.08 e higher than VASP's, and no other element's differed by more."}, "notes": ["Sites are numbered by element in the order of the structure's list, and are given only where an element's atoms differ by 0.05 e or more.", "A Bader charge is not an oxidation state: in a salt it's usually smaller, and in an alloy it also counts how the atoms share the space.", "Our own script averages the atoms' charges, and gives any maximum of the density on a bond between two like atoms of a non-metal or metalloid to those atoms.", "The values leave out spin–orbit coupling.", "The remaining notes are on the crystal's structure and ground state.", "Sm is calculated as trivalent, with its 4f electrons held in the core, so their moment and levels are left out. Its PAW file is pslibrary's, regenerated with an added f projector that was set by agreement with VASP.", "Sm's empty 4f level may really lie below the conduction band, and narrow the gap.", "The gap in r²SCAN is usually too narrow, unless a real 4f level lies inside it.", "The ground state's values with spin–orbit coupling are our DFT code's without it, plus the changes that VASP finds in r²SCAN, since our DFT code can't add it with our PAW files that hold 4f electrons in the core."], "values": {"mean_charges_e": {"Sm": 2.27, "Ta": 2.97, "O": -1.31}, "charges_of_unlike_sites_e": {"O1": -1.27, "O2": -1.35}, "mean_basin_volumes_Å3": {"Sm": 14.5, "Ta": 9.5, "O": 13.2}}, "structure": {"cell": {"a": 5.195, "b": 5.54, "c": 5.388, "beta": 96.7}, "sites": [["Sm", "2e", 0, 0.2355, 0.25], ["Ta", "2f", 0.5, 0.6905, 0.25], ["O", "4g", 0.255, 0.089, 0.6063], ["O", "4g", 0.2721, 0.4383, 0.99]], "relaxed_in": "r²SCAN", "starting_structure": "a calculated one from the Materials Project"}, "ground_state": {"method": "r²SCAN", "program": "our DFT code", "energy_above_hull_meV_per_atom": 0, "magnetic_order_without_4f_moments": "none"}, "run_times": {"this_property": ["Our DFT code, r²SCAN single point with Bader charges (12 atoms, 240 k-points): 22 s on 4 vCPUs (AMD EPYC)."]}}